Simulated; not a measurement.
{"material": "amorphous SiO₂/largely crystalline HfO₂ with an oxide layer of 75% Lu and 25% Gd", "family": "dipole layers between amorphous silica and largely crystalline hafnia", "design": {"dopant": "Lu", "codopant": "Gd", "share": 25}, "added_cations_1e14_per_cm2": {"Gd": 1.81, "Lu": 5.44}, "method": "Learned potentials made this structure. NEP89 quenched the two films, and PET-MAD relaxed them, and then, with every mass set to 25 u, melted the middle of the stack at 5000 K, held it at 3200 K for 4.5 ps, cooled it to 1400 K in 9 ps and then to 100 K, and relaxed it. r²SCAN in VASP at 420 eV (PAW, Γ point, dipole correction) then relaxed it for up to 12 steps, towards 0.12 eV/Å. Atoms tagged 0 stayed where the potentials put them, and those tagged 2 moved as one body. A threshold shift is the vacuum step of a blank, which is the same stack with a layer of HfO₂, less this stack's. The learned potential is poor for open 4f shells, so it melted Y in place of Gd, and only the DFT relaxation tells the two apart. There Gd is trivalent, with its 4f electrons held in the core, so their levels are left out of the gap. Our DFT code has no PAW file of Eu, Gd or Yb with 4f in the core, so VASP calculated these cells. The undoped ones are our DFT code's.", "check_against_measurements": "This method missed its check: for six elements, differences between mean shifts were 0.32 V off, where 0.25 was allowed and predicting no change gives 0.44. That supports a large change's direction, and not its size. The other quantities are unchecked. Measured with Gd alone, in other stacks: about −0.35 V from a cap of unknown dose, though +0.11 V without the gate's silicon overlayer (Caraveo-Frescas et al., Applied Physics Letters, 2012). No measured shift was compared for Lu.", "limits": "There is no silicon channel, gate metal or fixed charge, and the layer was put at the interface by hand. The potentials have no explicit long-range electrostatics. PET-MAD's energies favour large dipoles more than r²SCAN's do, so it probably exaggerates differences between layers. The slab's free faces can set its gap. The melt's height is fixed by an assumed volume for each oxide, which the added thickness mostly repeats.", "note": "This is one small glass. Its step scatters from glass to glass by 0.6 to 1.2 V, depending on the layer, so only the mean of many is a prediction. A state's shares are of its weight inside VASP's PAW spheres, and another division would give other shares.", "zero_of_the_shifts": "The blank only adds HfO₂ to HfO₂, which should shift nothing, yet its vacuum step lies 0.26 ± 0.05 V from that of the stack with no layer, for an unknown cause. So the zero of these shifts is unsure by about that much, and those from the blank were mostly more negative than the measured ones.", "threshold_shift_of_all_cells_V": {"mean": -0.373, "standard_error": 0.072, "cells": 128, "mean_from_the_stack_with_no_layer": -0.108}, "r2SCAN": {"vacuum_step_hafnia_less_silica_eV": -1.56, "slab_gap_eV": 3.825, "highest_filled_state_shares": {"Si": 0.0, "O": 0.84, "Hf": 0.02, "Lu": 0.14, "Gd": 0.0}, "lowest_empty_state_shares": {"Si": 0.0, "O": 0.14, "Hf": 0.86, "Lu": 0.0, "Gd": 0.0}, "threshold_shift_V": -0.357, "largest_force_left_eV_per_angstrom": 0.272, "dopants": {"Gd": {"effective_coordination_number": 5.21, "oxygen_bond_angstrom": 2.276, "share_of_its_oxygens_on_Si": 0.55, "share_of_its_oxygens_on_Hf": 0.45}, "Lu": {"effective_coordination_number": 4.73, "oxygen_bond_angstrom": 2.158, "share_of_its_oxygens_on_Si": 0.54, "share_of_its_oxygens_on_Hf": 0.54}}, "Si_O_Si_bridges": 40, "oxygens_on_one_Si": 16, "O_O_bonds": 0}, "structure_from_the_learned_potentials": {"cell_angstrom": [10.5, 10.5, 29.0], "elements": "Si Si O O Si O Si O O O O O Si O O O Si O O O O Si O O Si O O O O O Si O O O O O O Si O O Si O O O Si O O O O O O Si O Si O O O Si O Si Si O Si Si Si Si Si O Si O Si O O O O Hf O Hf O O Hf O O Hf Hf Hf O Hf Hf O Hf O O O O O O O O Hf Hf O O O Hf Hf O Hf O O O O O Hf O O Hf Hf O O O Hf O O O O O Hf O O O Hf Hf O O O O Hf Hf Hf O O O O O O Lu O Lu Lu O Lu O O O Lu O O O Gd Lu O Gd O", "tags": "11101100101010010100111100111001100011101110011100100000011110100000011022212222111112112111122221212221221222112112221111211121112221221121212111111111111111111111", "positions_angstrom": [[0.628, 3.92, 12.022], [9.947, 5.166, 16.186], [9.632, 7.783, 9.884], [8.092, 8.083, 7.74], [0.246, 2.815, 9.132], [7.05, 4.566, 13.366], [3.524, 4.917, 7.765], [3.116, 3.634, 6.821], [1.358, 9.485, 9.76], [4.098, 6.416, 5.273], [4.166, 3.201, 11.376], [0.769, 2.7, 5.844], [0.426, 8.438, 10.63], [2.774, 8.664, 6.243], [2.64, 6.227, 7.406], [7.634, 1.264, 9.608], [5.498, 5.743, 5.905], [0.659, 3.881, 10.35], [1.29, 6.825, 5.317], [4.812, 10.078, 5.837], [3.613, 8.488, 10.507], [4.28, 4.62, 10.563], [0.228, 2.48, 12.866], [3.329, 0.662, 10.631], [6.309, 0.128, 6.031], [5.06, 5.32, 7.412], [5.668, 6.562, 13.275], [3.794, 5.944, 11.329], [3.323, 4.49, 9.274], [6.863, 2.955, 7.475], [2.055, 2.389, 6.8], [5.24, 1.958, 9.387], [3.026, 7.812, 13.08], [10.346, 6.828, 7.658], [1.585, 2.335, 8.358], [8.13, 5.674, 8.753], [10.362, 9.105, 11.991], [5.969, 0.683, 13.545], [5.552, 1.04, 11.986], [6.619, 6.899, 5.849], [8.504, 2.155, 10.578], [10.001, 1.73, 10.093], [7.521, 6.168, 11.276], [3.594, 10.123, 8.272], [2.75, 7.057, 6.012], [8.17, 3.717, 10.368], [5.802, 4.771, 10.012], [8.263, 7.081, 13.577], [6.418, 1.572, 5.272], [9.166, 7.465, 5.418], [8.256, 1.882, 12.136], [3.431, 10.082, 6.666], [10.021, 4.987, 5.907], [7.791, 7.989, 6.132], [2.642, 0.963, 6.302], [6.151, 4.342, 5.298], [6.517, 0.387, 7.616], [2.992, 7.347, 11.556], [1.391, 7.198, 11.13], [2.98, 9.808, 9.772], [4.579, 1.691, 10.861], [9.66, 3.036, 7.827], [7.374, 5.096, 10.09], [9.029, 7.041, 8.579], [10.364, 6.546, 6.048], [6.956, 3.012, 5.841], [6.589, 1.735, 8.502], [8.534, 3.008, 5.445], [9.867, 3.431, 6.252], [9.822, 4.779, 12.566], [7.179, 6.16, 12.874], [7.341, 9.453, 5.579], [6.047, 7.4, 23.722], [8.439, 9.148, 21.714], [3.239, 0.399, 23.669], [3.164, 2.212, 19.547], [5.718, 2.149, 21.911], [9.856, 0.396, 22.2], [6.046, 0.4, 23.722], [3.19, 9.15, 21.712], [0.502, 0.476, 17.403], [9.58, 5.269, 17.816], [6.859, 6.029, 18.406], [8.25, 2.087, 19.642], [0.379, 3.602, 18.393], [7.191, 9.148, 23.299], [9.263, 7.45, 19.985], [5.821, 4.166, 18.448], [4.605, 7.399, 22.195], [4.349, 5.585, 18.103], [8.548, 9.321, 19.468], [7.294, 10.24, 13.72], [4.426, 7.411, 20.087], [5.718, 5.648, 21.91], [3.189, 2.15, 21.713], [0.797, 0.396, 23.725], [3.189, 5.652, 21.713], [4.343, 9.066, 17.924], [8.487, 3.9, 23.674], [5.468, 7.348, 17.473], [1.943, 5.646, 23.3], [6.046, 3.9, 23.724], [0.468, 9.148, 21.912], [4.431, 6.556, 15.774], [7.192, 5.648, 23.3], [1.942, 2.147, 23.3], [1.914, 7.264, 19.388], [7.192, 2.148, 23.3], [0.797, 3.897, 23.728], [3.238, 3.899, 23.668], [7.281, 3.992, 19.862], [2.021, 4.106, 19.396], [8.439, 2.15, 21.716], [3.134, 5.797, 19.645], [6.406, 0.402, 16.554], [3.239, 7.4, 23.671], [9.855, 7.397, 22.2], [4.606, 3.9, 22.196], [6.858, 8.836, 18.428], [9.738, 3.889, 20.046], [6.116, 3.999, 16.461], [8.477, 5.632, 19.54], [0.467, 5.647, 21.913], [4.198, 1.816, 17.902], [8.822, 4.276, 15.438], [6.43, 8.008, 15.875], [0.466, 2.147, 21.915], [3.02, 8.93, 19.516], [1.655, 1.172, 15.848], [9.657, 0.47, 20.07], [0.799, 7.397, 23.725], [1.944, 9.146, 23.299], [9.855, 3.897, 22.201], [8.984, 1.777, 14.788], [8.488, 7.399, 23.675], [8.488, 0.398, 23.673], [4.152, 0.363, 20.016], [5.741, 0.172, 18.454], [4.606, 0.4, 22.197], [8.7, 3.4, 13.542], [5.717, 9.15, 21.909], [9.407, 2.189, 17.863], [8.439, 5.651, 21.715], [3.572, 3.254, 14.973], [6.089, 2.065, 14.44], [1.884, 4.376, 12.885], [7.926, 9.411, 15.812], [1.371, 1.847, 18.661], [1.547, 3.112, 14.653], [4.736, 8.084, 14.324], [1.666, 9.792, 18.352], [5.103, 4.754, 14.751], [0.744, 4.111, 16.408], [10.439, 6.463, 15.471], [4.699, 10.345, 14.211], [7.482, 2.322, 16.251], [4.463, 3.773, 20.029], [7.145, 0.35, 19.896], [9.28, 9.836, 17.577], [4.06, 1.334, 15.76], [10.253, 7.502, 13.67], [9.778, 9.278, 14.707], [9.489, 0.276, 13.2], [6.688, 2.197, 18.326]]}, "structure_after_r2SCAN": {"cell_angstrom": [10.5, 10.5, 29.0], "elements": "Si Si O O Si O Si O O O O O Si O O O Si O O O O Si O O Si O O O O O Si O O O O O O Si O O Si O O O Si O O O O O O Si O Si O O O Si O Si Si O Si Si Si Si Si O Si O Si O O O O Hf O Hf O O Hf O O Hf Hf Hf O Hf Hf O Hf O O O O O O O O Hf Hf O O O Hf Hf O Hf O O O O O Hf O O Hf Hf O O O Hf O O O O O Hf O O O Hf Hf O O O O Hf Hf Hf O O O O O O Lu O Lu Lu O Lu O O O Lu O O O Gd Lu O Gd O", "tags": "11101100101010010100111100111001100011101110011100100000011110100000011022212222111112112111122221212221221222112112221111211121112221221121212111111111111111111111", "positions_angstrom": [[0.703, 4.08, 11.89], [10.224, 5.326, 16.005], [9.683, 7.777, 9.866], [8.092, 8.083, 7.74], [0.25, 2.841, 9.105], [7.211, 4.745, 13.35], [3.524, 4.917, 7.765], [3.116, 3.634, 6.821], [1.416, 9.472, 9.682], [4.098, 6.416, 5.273], [4.193, 3.202, 11.372], [0.769, 2.7, 5.844], [0.491, 8.441, 10.562], [2.774, 8.664, 6.243], [2.64, 6.227, 7.406], [7.641, 1.309, 9.618], [5.498, 5.743, 5.905], [0.671, 3.974, 10.236], [1.29, 6.825, 5.317], [4.812, 10.078, 5.837], [3.674, 8.506, 10.492], [4.31, 4.634, 10.577], [0.368, 2.642, 12.753], [3.368, 0.661, 10.651], [6.309, 0.128, 6.031], [5.06, 5.32, 7.412], [5.84, 6.758, 13.202], [3.88, 5.982, 11.336], [3.354, 4.513, 9.287], [6.863, 2.955, 7.475], [2.055, 2.389, 6.8], [5.223, 1.972, 9.344], [3.128, 7.889, 13.069], [10.346, 6.828, 7.658], [1.585, 2.335, 8.358], [8.13, 5.674, 8.753], [10.481, 9.18, 11.895], [6.218, 0.768, 13.415], [5.694, 1.082, 11.88], [6.619, 6.899, 5.849], [8.524, 2.209, 10.569], [10.028, 1.77, 10.1], [7.595, 6.266, 11.22], [3.594, 10.123, 8.272], [2.75, 7.057, 6.012], [8.201, 3.767, 10.378], [5.835, 4.78, 10.046], [8.47, 7.234, 13.505], [6.418, 1.572, 5.272], [9.166, 7.465, 5.418], [8.334, 1.982, 12.137], [3.431, 10.082, 6.666], [10.021, 4.987, 5.907], [7.791, 7.989, 6.132], [2.642, 0.963, 6.302], [6.151, 4.342, 5.298], [6.517, 0.387, 7.616], [3.071, 7.378, 11.554], [1.462, 7.227, 11.136], [3.023, 9.818, 9.766], [4.621, 1.704, 10.836], [9.66, 3.036, 7.827], [7.396, 5.136, 10.1], [9.029, 7.041, 8.579], [10.364, 6.546, 6.048], [6.956, 3.012, 5.841], [6.589, 1.735, 8.502], [8.534, 3.008, 5.445], [9.867, 3.431, 6.252], [9.891, 4.91, 12.43], [7.355, 6.331, 12.827], [7.341, 9.453, 5.579], [6.355, 7.575, 23.472], [8.747, 9.324, 21.465], [3.547, 0.574, 23.419], [3.454, 2.391, 19.319], [6.026, 2.325, 21.661], [10.164, 0.571, 21.95], [6.354, 0.575, 23.472], [3.498, 9.325, 21.462], [0.748, 0.644, 17.213], [9.892, 5.428, 17.631], [7.182, 6.196, 18.202], [8.555, 2.253, 19.419], [0.677, 3.75, 18.168], [7.499, 9.324, 23.049], [9.568, 7.617, 19.763], [6.134, 4.342, 18.274], [4.913, 7.574, 21.945], [4.686, 5.746, 17.94], [8.84, 9.482, 19.253], [7.549, 10.344, 13.597], [4.729, 7.591, 19.842], [6.026, 5.824, 21.66], [3.497, 2.326, 21.463], [1.105, 0.571, 23.475], [3.497, 5.828, 21.463], [4.634, 9.265, 17.712], [8.795, 4.075, 23.424], [5.76, 7.523, 17.35], [2.251, 5.822, 23.05], [6.354, 4.076, 23.474], [0.776, 9.323, 21.662], [4.647, 6.722, 15.686], [7.5, 5.824, 23.05], [2.25, 2.322, 23.05], [2.236, 7.449, 19.127], [7.5, 2.323, 23.05], [1.105, 4.072, 23.478], [3.546, 4.074, 23.418], [7.618, 4.16, 19.645], [2.35, 4.279, 19.093], [8.747, 2.325, 21.466], [3.42, 5.971, 19.414], [6.732, 0.537, 16.408], [3.547, 7.575, 23.421], [10.163, 7.572, 21.95], [4.914, 4.075, 21.946], [7.13, 8.981, 18.284], [10.069, 4.06, 19.824], [6.345, 4.128, 16.29], [8.794, 5.8, 19.318], [0.775, 5.822, 21.663], [4.498, 1.978, 17.714], [9.071, 4.451, 15.289], [6.644, 8.185, 15.728], [0.774, 2.323, 21.665], [3.312, 9.115, 19.272], [1.867, 1.355, 15.643], [9.968, 0.633, 19.838], [1.107, 7.572, 23.475], [2.252, 9.321, 23.049], [10.163, 4.072, 21.951], [9.2, 1.929, 14.7], [8.796, 7.575, 23.425], [8.796, 0.573, 23.423], [4.464, 0.54, 19.803], [6.044, 0.336, 18.27], [4.914, 0.576, 21.947], [8.842, 3.548, 13.448], [6.025, 9.325, 21.659], [9.703, 2.34, 17.663], [8.747, 5.826, 21.465], [3.792, 3.439, 14.767], [6.323, 2.156, 14.3], [1.975, 4.559, 12.718], [8.166, 9.545, 15.627], [1.666, 2.011, 18.452], [1.777, 3.278, 14.453], [4.876, 8.223, 14.259], [1.961, 9.985, 18.13], [5.294, 4.95, 14.667], [1.012, 4.257, 16.193], [10.734, 6.638, 15.329], [4.956, 10.43, 14.109], [7.697, 2.452, 16.098], [4.767, 3.935, 19.816], [7.469, 0.52, 19.679], [9.548, 9.989, 17.384], [4.278, 1.498, 15.58], [10.469, 7.653, 13.558], [10.05, 9.425, 14.594], [9.783, 0.456, 13.074], [6.966, 2.368, 18.16]]}, "run_times": ["melt and quench of 2 cells with the learned potential PET-MAD, 64 runs (164 atoms): 4,223 to 5,994 s each on 4 vCPUs (AMD EPYC).", "r²SCAN relaxation in VASP, 128 runs (164 atoms): 2,207 to 19,687 s each on 16 vCPUs (AMD EPYC, Intel Xeon).", "HSE06 single point in VASP, 4 runs (164 atoms): 1,446 to 2,193 s each on 16 vCPUs (AMD EPYC)."]}